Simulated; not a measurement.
{"formula": "CsCdVO4", "space_group": "P2_1", "property": "orbital make-up of the electronic states", "method": {"name": "r²SCAN, with Löwdin's projections of the states", "program": "our DFT code", "known_error": "In our tests on 61 crystals, our DFT code and VASP agreed within 0.05 eV on a centre and 1 point on a share nine times in ten, but another choice of orbitals often changes a share by 10 to 60% of itself, and typically moves a centre by 0.1 eV, or by 0.3 for an early metal's d and 0.7 for a metal's p."}, "notes": ["Our DFT code projects the states on free atoms' orbitals, made orthogonal by Löwdin's method, and our own script averages over energy, so counts and shares are approximate.", "A shell's centre is the mean energy of the middle 80% of its filled states, over all its element's atoms, and its marks are the means around their 10% and 90% points. Its count includes its share of the bonds, so a formally empty shell has one too.", "What a shell has below the lowest energy that is counted, as in the 2s bands of N, O and F, is left out, so its count can be short.", "In our tests against measurement (in arXiv:1505.05245 and arXiv:2007.11150), r²SCAN put the d states of Zn and Cd 1.6 to 3.2 eV too high.", "Energies are from the valence-band top, and states are counted down to −12 eV, or −17 for Cs 5p and Cd 4d. A shell may have gaps between its marks, so its centre is a mean and needn't be a level. Weight in a distant band can pull a mark far out, and the centre too.", "The shares of the highest filled and the lowest empty state are means over any states that are degenerate with them. Those within 0.3 eV can differ, since a flatter band nearby can outweigh that state.", "The rest of the states lies in shells that aren't named, such as most elements' outer s, or in no orbital, as between the atoms. Most metals' empty p shells aren't projected on, so their neighbours' counts and shares take in part of that weight.", "The empty d shell of Cs isn't projected on, so the other atoms' shares take in part of that weight.", "These states are calculated without spin–orbit coupling, which would split Cs 5p.", "The remaining notes are on the crystal's structure and ground state.", "In a chromate or an alkali metal's vanadate, the gap in r²SCAN can be too wide, as four were by 15 to 23% in our tests."], "caution": "The crystal's structure or ground state is in some doubt; see the notes after the results.", "values": {"filled_shells": {"Cs 5p": {"electrons_per_atom": 6.0, "centre_eV": -6.22, "lower_mark_eV": -6.6, "upper_mark_eV": -5.5}, "Cd 4d": {"electrons_per_atom": 9.9, "centre_eV": -6.35, "lower_mark_eV": -6.6, "upper_mark_eV": -4.6}, "V 3d": {"electrons_per_atom": 3.0, "centre_eV": -2.78, "lower_mark_eV": -4.2, "upper_mark_eV": -2.0}, "O 2p": {"electrons_per_atom": 5.0, "centre_eV": -1.77, "lower_mark_eV": -4.0, "upper_mark_eV": -0.4}}, "shares_within_0.3_eV_of_the_valence_band_top_percent": {"O 2p": 93, "Cd 4d": 5, "the rest": 2}, "shares_within_0.3_eV_of_the_conduction_band_bottom_percent": {"V 3d": 59, "O 2p": 18, "the rest": 24}, "shares_of_the_highest_filled_state_percent": {"O 2p": 91, "Cd 4d": 6, "V 3d": 1, "the rest": 2}, "shares_of_the_lowest_empty_state_percent": {"V 3d": 62, "O 2p": 14, "the rest": 24}}, "structure": {"cell": {"a": 9.598, "b": 5.837, "c": 9.765, "beta": 90.2}, "sites": [["Cs", "2a", 0.0088, 0, 0.3067], ["Cs", "2a", 0.4931, 0.5469, 0.7987], ["Cd", "2a", 0.1799, 0.9975, 0.9055], ["Cd", "2a", 0.3379, 0.5567, 0.427], ["V", "2a", 0.1978, 0.4987, 0.0978], ["V", "2a", 0.3005, 0.0179, 0.5702], ["O", "2a", 0.0334, 0.5299, 0.1612], ["O", "2a", 0.1955, 0.7852, 0.5474], ["O", "2a", 0.2305, 0.2384, 0.4784], ["O", "2a", 0.2119, 0.6347, 0.9429], ["O", "2a", 0.2343, 0.2122, 0.0773], ["O", "2a", 0.3145, 0.6176, 0.2104], ["O", "2a", 0.3174, 0.0898, 0.7397], ["O", "2a", 0.4592, -0.0675, 0.5032]], "relaxed_in": "r²SCAN", "starting_structure": "a guess, made by putting other elements into another crystal's structure, and relaxing or resizing it with learned potentials"}, "ground_state": {"method": "r²SCAN", "program": "our DFT code", "energy_above_hull_meV_per_atom": 0, "magnetic_order": "none"}, "notes_on_the_results": {"notes": ["The highest energy at which Cs 5p holds most of the states is −5.92 eV, and the next band begins 1.70 eV above that.", "The remaining notes are on the crystal's structure and ground state.", "The crystal's relaxation moved far from the starting structure."]}, "run_times": {"this_property": ["Our DFT code, r²SCAN single point with density of states (28 atoms, 45 k-points, 360-point k-mesh for the density of states): 3.4 min on 16 vCPUs (Intel Xeon)."]}}